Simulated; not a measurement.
{"formula": "KNaNpO3", "space_group": "P2_1/m", "property": "effective masses", "method": {"name": "r²SCAN without spin–orbit coupling or phonons, as the bare bands' conductivity masses, averaged over each edge's carriers at 300 K", "program": "The DFT code and BoltzTraP2 26.3.1"}, "notes": ["A carrier's mass is the harmonic mean over directions.", "The distance to the next band is the least at one k-point, among the states within 0.1 eV of the edge.", "A density-of-states mass is that of one band with both spins which would hold as many carriers.", "The moments are held in their order, which a real crystal may have lost at 300 K. Another order, even of nearly the same energy, can halve or double a heavy mass.", "Values are capped at 50 mₑ. A heavier mass is only rough, and the interpolation's noise can make it far too light.", "In reality an actinide's 5f bands are much changed by spin–orbit coupling and by correlation, which are left out, so the figures for any edge that is made of them are only a rough guide.", "Coordinates of k are in the reciprocal axes of the conventional cell.", "The remaining notes are on the crystal's structure and ground state.", "A partly filled 5f shell has several states in r²SCAN, and a calculation can end in one that is up to 0.1 eV per atom above the lowest, with another gap and another ranking of the magnetic orders.", "The ground state's moments on neptunium are the spins alone, without the orbital moments that spin–orbit coupling brings. The real moments on neptunium, and their order, may be quite different, or they may vanish.", "r²SCAN puts the filled 5f levels of neptunium too high and the empty ones too low, so the real gap may be much wider than r²SCAN's, as it was by 1.5 to 2 eV in our tests of three dioxides.", "r²SCAN can choose the wrong magnetic order, or give one to a crystal that really has none."], "caution": "Some of these results are doubtful; see the notes after them.", "values": {"electron_mass_mₑ": 8.1, "electron_masses_by_direction_mₑ": {"along b": 3.1, "at 14° from c": 32, "at 14° from the normal to the bc plane": "over 50"}, "electron_density_of_states_mass_mₑ": 11, "effective_density_of_conduction_states_at_300_K_per_cm3": 9.2e+20, "conduction_bottom_at": "zone-boundary point k = (0.5, 0, −0.5)", "distance_to_the_next_conduction_band_of_its_spin_eV": 0.0, "distance_to_the_conduction_bottom_of_the_other_spin_eV": 0.36, "hole_mass_mₑ": 12, "hole_masses_by_direction_mₑ": {"along b": 3.9, "at 6° from c": "over 50", "at 6° from the normal to the bc plane": "over 50"}, "hole_density_of_states_mass_mₑ": 9.1, "effective_density_of_valence_states_at_300_K_per_cm3": 6.9e+20, "valence_top_at": "zone-boundary point k = (0, 0, 0.5)", "distance_to_the_next_valence_band_of_its_spin_eV": 0.03, "distance_to_the_valence_top_of_the_other_spin_eV": 2.2}, "structure": {"cell": {"a": 6.613, "b": 3.524, "c": 8.475, "beta": 91.19}, "sites": [["K", "2e", 0.0646, 0.25, 0.3245], ["Na", "2e", 0.7269, 0.25, 0.0114], ["Np", "2e", 0.4328, 0.25, 0.6797], ["O", "2e", 0.1757, 0.25, 0.815], ["O", "2e", 0.4287, 0.25, 0.187], ["O", "2e", 0.6808, 0.25, 0.4848]], "relaxed_in": "r²SCAN", "starting_structure": "a calculated one from the Alexandria database"}, "ground_state": {"method": "r²SCAN", "program": "dft", "energy_above_hull_meV_per_atom": 66, "magnetic_order": "ferromagnetic", "kind_of_order_is_decided_in_this_method": false}, "notes_on_the_results": {"notes": ["Electrons, whose edge lies at the zone-boundary point k = (0.5, 0, −0.5): 3.14 mₑ along b, 32.0 at 14° from c and 53 at 14° from the normal to the bc plane, with a harmonic mean of 8.13. Their density-of-states mass, that of one band with both spins which would hold as many carriers as all their valleys do, is 11.0 mₑ. At the edge's own wavevector, the next band of its spin lies 0.08 eV higher. Among the states within 0.1 eV of the edge, that vertical distance falls to zero. The other spin's edge lies about 0.36 eV higher.", "The valence band comes within 0.02 eV of its top at the zone-boundary point k = (0.5, 0, −0.5) too.", "Holes, whose edge lies at the zone-boundary point k = (0, 0, 0.5): 3.90 mₑ along b, 310 at 6° from c and 1200 at 6° from the normal to the bc plane, with a harmonic mean of 11.5. Their band comes within 0.02 eV of that edge at the zone-boundary point k = (0.5, 0, −0.5), where the gap counts as direct. Their density-of-states mass, that of one band with both spins which would hold as many carriers as all their valleys do, is 9.08 mₑ. At the edge's own wavevector, the next band of its spin lies 0.12 eV lower. Among the states within 0.1 eV of the edge, that vertical distance falls to about 0.03 eV. The other spin's edge lies about 2.20 eV lower.", "The gap of these bands, 1.07 eV, is well under HSE06's, 2.94, so their edges may be other states than the real ones, or have other shapes.", "The remaining notes are on the crystal's structure and ground state.", "The magnetic order is undecided, since the lowest states are too close to rank with confidence."], "on_the_method": {"known_error": "We have no test on magnets or on bands as narrow as its electrons' and holes', whose masses depend strongly on the functional, and whose real carriers often hop as small polarons."}}, "run_times": {"this_property": ["r²SCAN single point with band energies, 5 runs (12 atoms, 216 k-points, spin-polarised): from 76 s (bands at 80 k-points) to 2.1 min (bands at 320 k-points) on 16 vCPUs (Intel Xeon), summing to 8.6 min.", "BoltzTraP2, band interpolation and Boltzmann transport (12 atoms, 10 bands, 466 irreducible k-points): 12 s on 4 vCPUs (AMD EPYC).", "Together these used 2.3 vCPU-hours."]}}